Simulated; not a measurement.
{"material": "Sr₀.₅Pb₀.₅HfO₃/BaZr₀.₂₅Ti₀.₇₅O₃ on Sr₀.₅Pb₀.₅HfO₃(001)", "family": "junctions of perovskite oxides", "design": {"substrate": "Sr0.5Pb0.5HfO3", "face": "001", "first": "Sr0.5Pb0.5HfO3", "second": "BaZr0.25Ti0.75O3"}, "junction": "Sr₀.₅Pb₀.₅HfO₃/BaZr₀.₂₅Ti₀.₇₅O₃ on Sr₀.₅Pb₀.₅HfO₃(001)", "structure": "perovskite", "substrate": "Sr₀.₅Pb₀.₅HfO₃", "face": "(001)", "method": {"program": "dft", "version": "0.2.0 for most permittivities and relaxations of superlattices", "settings": "PAW at 520 eV. Each layer is relaxed in r²SCAN as a strained bulk crystal. Its band edges are those of a dielectric-dependent hybrid, which is PBE0 with its share of exact exchange set once to the inverse of the layer's electronic permittivity in r²SCAN. r²SCAN adds the shifts from a finer k-mesh and from spin–orbit coupling. The potentials at the atoms of an r²SCAN superlattice line up the two layers, whose middles are held while the interfaces relax, and the barriers are the mean of its two interfaces'."}, "check_against_measurements": {"summary": "The barrier for holes was compared with five measured junctions (Schafranek et al., 2011; Treske et al., 2015; Baniecki et al., 2017; Kim et al., 2019; Hoffmann et al., 2026), which are too few for a verdict. Two of the five are photoemission values that their authors think 0.3 and 0.4 eV too small, and two more junctions were left out since laboratories disagree. Its mean error was 0.58 eV in a value, more than the measured values' mean size of 0.34 eV, and 0.43 eV in a change between two junctions, which beats predicting no change (0.73 eV) only through one of the five. Two barriers calculated as 1.1 eV were measured as 0.16 and 0.30 eV, and one calculated as −0.54 eV as 0.15 eV. HSE06, which hadn't been chosen beforehand, did better on the same five, with 0.37 eV in a value and 0.16 eV in a change. The barrier for electrons did worse than predicting no change, with a mean error of 1.2 eV on six junctions, whose values were derived from valence offsets and gaps, or from tunnelling fits that their authors call underestimates (Kim et al., 2017 and 2019; Cho et al., 2021). Alloys and the gaps are unchecked.", "properties": {"barrier for holes": {"bar": "missed, with too few cases, an error in a change of 0.43 eV, against a bar of 0.35 and 0.73 for predicting no change, and an error in a value of 0.58 eV, against a bar of 0.17", "least_change_taken_as_resolved": "0.75 eV"}}, "failed": {"barrier for electrons": "an error in a change of 0.83 eV, against a bar of 0.13 and 0.27 for predicting no change"}}, "warnings": "An alloy is one small ordered cell, the interfaces are undoped, and the atoms don't vibrate. Whether a layer could be grown, or would relax its strain, separate or take another structure, is untested. Each bulk layer keeps a centre of inversion, so a ferroelectric is calculated unpolarised. The superlattice's free planes can polarise. In five junctions with a titanate, barring their moves in the plane changed the r²SCAN line-up by up to 0.05 eV. Relaxed in the DFT code's r²SCAN, eleven alloys' lattice constants lay from 0.1% below to 0.8% above the interpolated ones, so an alloy's strains can be out by that much. Two B cations in equal amounts are in rock-salt order, whose gap may be far from a random alloy's. The layers share an AO plane at one interface and a BO₂ plane at the other, and the barriers are the mean of the two. Those planes leave no charge even where the cations' valences differ, so any electron gas is left out.", "definitions": "The barrier for electrons is the second layer's conduction edge less the first's, and that for holes is the first's valence edge less the second's. Of the four methods, the last is the result, and the only one that the check against measurements speaks of. The substrate only sets the lattice in the plane. Strain is positive under tension, against a lattice that in an alloy is interpolated linearly between calculated ones.", "barriers_from_the_first_layer_into_the_second_eV": {"r²SCAN": {"electrons": -2.111, "holes": 0.402}, "HSE06": {"electrons": -1.923, "holes": 0.672}, "dielectric-dependent hybrid": {"electrons": -2.015, "holes": 0.497}, "that hybrid with spin–orbit coupling": {"electrons": -1.441, "holes": 0.499}}, "calculated_alignment": "staggered (type II)", "layers": [{"material": "Sr₀.₅Pb₀.₅HfO₃", "is_an_ordered_model_of_an_alloy": true, "strains_along_the_cell_vectors_in_the_plane_percent": [0.0, 0.0], "principal_strains_in_the_plane_percent": [0.0, 0.0], "strain_along_the_growth_percent": -0.05, "mean_bonds_A": {"Hf–O": 2.086}, "mean_B_O_B_angles_degrees": {"in the plane": 158.7, "across the plane": 158.4}, "electronic_permittivity_r2scan": 4.86, "share_of_exact_exchange": 0.206, "orbitals_of_the_edges_r2scan": {"valence": {"O 2p": 0.768, "Pb 6s": 0.224}, "conduction": {"O 2s": 0.108, "O 2p": 0.122, "Hf 5s": 0.006, "Hf 6s": 0.013, "Hf 5d": 0.086, "Sr 5s": 0.081, "Pb 6p": 0.578}}, "gap_eV": {"r²SCAN": 3.861, "HSE06": 4.475, "dielectric-dependent hybrid": 4.852, "that hybrid with spin–orbit coupling": 4.271}, "structure_before_relaxing_A": {"symbols": ["O", "O", "O", "O", "O", "O", "O", "O", "O", "O", "O", "O", "Hf", "Hf", "Hf", "Hf", "Sr", "Pb", "Sr", "Pb"], "cell": [[5.797, 0.0, 0.0], [0.0, 5.797, 0.0], [0.0, 0.0, 8.198]], "positions": [[1.304325, 1.594175, -0.204955], [4.202825, 1.304325, 0.204955], [1.594175, 4.492675, -0.204955], [4.492675, 4.202825, 0.204955], [0.289843, 0.0, 2.0495], [2.608657, 2.8985, 2.0495], [1.304325, 1.594175, 4.303955], [4.202825, 1.304325, 3.894045], [1.594175, 4.492675, 4.303955], [4.492675, 4.202825, 3.894045], [-0.289843, 0.0, 6.1485], [3.188343, 2.8985, 6.1485], [0.0, 0.0, 0.0], [2.8985, 2.8985, 0.0], [0.0, 0.0, 4.099], [2.8985, 2.8985, 4.099], [2.8985, 0.0, 2.0495], [0.0, 2.8985, 2.0495], [2.8985, 0.0, 6.1485], [0.0, 2.8985, 6.1485]]}, "structure_after_relaxing_A": {"symbols": ["O", "O", "O", "O", "O", "O", "O", "O", "O", "O", "O", "O", "Hf", "Hf", "Hf", "Hf", "Sr", "Pb", "Sr", "Pb"], "cell": [[5.797, 0.0, 0.0], [0.0, 5.797, 0.0], [0.0, 0.0, 8.193781]], "positions": [[1.29535, 1.6045, 7.865291], [4.149808, 1.253161, 0.254018], [1.647192, 4.543839, 7.939763], [4.50165, 4.1925, 0.32849], [0.390704, 0.072312, 2.048445], [2.514724, 2.939363, 2.048445], [1.29535, 1.6045, 4.425381], [4.149808, 1.253161, 3.842872], [1.647192, 4.543839, 4.350909], [4.50165, 4.1925, 3.7684], [5.406296, -0.072312, 6.145336], [3.282276, 2.857637, 6.145336], [0.0, -0.0, 0.0], [2.8985, 2.8985, 0.0], [0.0, -0.0, 4.096891], [2.8985, 2.8985, 4.096891], [2.922827, -0.126492, 2.048445], [-0.047372, 2.822474, 2.048445], [2.874173, 0.126492, 6.145336], [0.047372, 2.974526, 6.145336]]}}, {"material": "BaZr₀.₂₅Ti₀.₇₅O₃", "is_an_ordered_model_of_an_alloy": true, "strains_along_the_cell_vectors_in_the_plane_percent": [1.29, 1.29], "principal_strains_in_the_plane_percent": [1.29, 1.29], "strain_along_the_growth_percent": -0.8, "mean_bonds_A": {"Zr–O": 2.105, "Ti–O": 2.012}, "mean_B_O_B_angles_degrees": {"in the plane": 180.0, "across the plane": 180.0}, "electronic_permittivity_r2scan": 5.57, "share_of_exact_exchange": 0.18, "orbitals_of_the_edges_r2scan": {"valence": {"O 2p": 0.998}, "conduction": {"Zr 4d": 0.006, "Ti 3d": 0.994}}, "gap_eV": {"r²SCAN": 2.151, "HSE06": 3.224, "dielectric-dependent hybrid": 3.334, "that hybrid with spin–orbit coupling": 3.329}, "structure_before_relaxing_A": {"symbols": ["O", "O", "O", "O", "O", "O", "O", "O", "O", "O", "O", "O", "Zr", "Ti", "Ti", "Ti", "Ba", "Ba", "Ba", "Ba"], "cell": [[5.797, 0.0, 0.0], [0.0, 5.797, 0.0], [0.0, 0.0, 8.031848]], "positions": [[1.304325, 1.594175, -0.200785], [4.202825, 1.304325, 0.200785], [1.594175, 4.492675, -0.200785], [4.492675, 4.202825, 0.200785], [0.289866, 0.0, 2.007962], [2.608634, 2.8985, 2.007962], [1.304325, 1.594175, 4.216709], [4.202825, 1.304325, 3.815139], [1.594175, 4.492675, 4.216709], [4.492675, 4.202825, 3.815139], [-0.289866, 0.0, 6.023886], [3.188366, 2.8985, 6.023886], [0.0, 0.0, 0.0], [2.8985, 2.8985, 0.0], [0.0, 0.0, 4.015924], [2.8985, 2.8985, 4.015924], [2.8985, 0.0, 2.007962], [0.0, 2.8985, 2.007962], [2.8985, 0.0, 6.023886], [0.0, 2.8985, 6.023886]]}, "structure_after_relaxing_A": {"symbols": ["O", "O", "O", "O", "O", "O", "O", "O", "O", "O", "O", "O", "Zr", "Ti", "Ti", "Ti", "Ba", "Ba", "Ba", "Ba"], "cell": [[5.797, 0.0, 0.0], [0.0, 5.797, 0.0], [0.000197, -0.000235, 8.029565]], "positions": [[1.495343, 1.494957, 8.029537], [4.301796, 1.495136, 3.8e-05], [1.495401, 4.301629, 8.029527], [4.301854, 4.301808, 2.8e-05], [0.000145, -0.000132, 2.085193], [2.898548, 2.898374, 2.034736], [1.450755, 1.450523, 4.014804], [4.346473, 1.450546, 4.014761], [1.450723, 4.346219, 4.014804], [4.346442, 4.346242, 4.014761], [5.797052, -0.000102, 5.944372], [2.898649, 2.898391, 5.994829], [-0.0, 0.0, -0.0], [2.8985, 2.8985, -0.0], [9.8e-05, -0.000117, 4.014783], [2.898598, 2.898383, 4.014783], [2.898606, -0.000113, 2.052702], [7.6e-05, 2.89837, 2.052681], [2.89859, -0.000121, 5.976863], [0.000121, 2.898395, 5.976884]]}}], "superlattice": {"thicknesses_A": {"BaZr₀.₂₅Ti₀.₇₅O₃": 22.1, "Sr₀.₅Pb₀.₅HfO₃": 26.6}, "atoms_held": [1, 3, 6, 8, 11, 14, 17, 20, 23, 26, 29, 31, 34, 36, 39, 42, 45, 48, 51, 53, 56, 59, 63, 66, 70, 73, 76, 79, 82, 85, 89, 92, 95, 98, 102, 105, 108, 111, 115, 118], "structure_before_relaxing_A": {"symbols": ["O", "O", "O", "O", "O", "O", "O", "O", "O", "O", "O", "O", "O", "O", "O", "O", "O", "O", "O", "O", "O", "O", "O", "O", "O", "O", "O", "O", "O", "O", "O", "O", "O", "Zr", "Zr", "Zr", "Ti", "Ti", "Ti", "Ti", "Ti", "Ti", "Ti", "Ti", "Ba", "Ba", "Ba", "Ba", "Ba", "Ba", "Ba", "Ba", "Ba", "Ba", "Ba", "O", "O", "O", "O", "O", "O", "O", "O", "O", "O", "O", "O", "O", "O", "O", "O", "O", "O", "O", "O", "O", "O", "O", "O", "O", "O", "O", "O", "O", "O", "O", "O", "O", "O", "O", "O", "O", "O", "O", "Hf", "Hf", "Hf", "Hf", "Hf", "Hf", "Hf", "Hf", "Hf", "Hf", "Hf", "Hf", "Hf", "Sr", "Sr", "Sr", "Pb", "Pb", "Pb", "Sr", "Sr", "Sr", "Sr", "Pb", "Pb", "Pb"], "cell": [[5.797, 0.0, 0.0], [0.0, 5.797, 0.0], [0.000542, -0.000646, 48.711092]], "positions": [[1.495688, 1.494546, 48.711064], [1.495343, 1.494957, 8.029537], [1.49554, 1.494722, 16.059102], [4.301993, 1.494901, 8.029603], [4.30219, 1.494666, 16.059168], [1.495746, 4.301218, 48.711054], [1.495401, 4.301629, 8.029527], [1.495598, 4.301394, 16.059092], [4.302051, 4.301573, 8.029593], [4.302248, 4.301338, 16.059158], [0.000145, 5.796868, 2.085193], [0.000342, 5.796633, 10.114758], [0.000539, 5.796398, 18.144323], [2.898548, 2.898374, 2.034736], [2.898745, 2.898139, 10.064301], [2.898942, 2.897904, 18.093866], [1.450755, 1.450523, 4.014804], [1.450952, 1.450288, 12.044369], [1.451149, 1.450053, 20.073934], [4.346473, 1.450546, 4.014761], [4.34667, 1.450311, 12.044326], [4.346867, 1.450076, 20.073891], [1.450723, 4.346219, 4.014804], [1.45092, 4.345984, 12.044369], [1.451117, 4.345749, 20.073934], [4.346442, 4.346242, 4.014761], [4.346639, 4.346007, 12.044326], [4.346836, 4.345772, 20.073891], [5.797052, 5.796898, 5.944372], [0.000249, 5.796663, 13.973937], [2.898649, 2.898391, 5.994829], [2.898846, 2.898156, 14.024394], [2.899043, 2.897921, 22.053959], [0.0, -0.0, -0.0], [0.000197, 5.796765, 8.029565], [0.000394, 5.79653, 16.05913], [2.898697, 2.898265, 8.029565], [2.898894, 2.89803, 16.05913], [9.8e-05, 5.796883, 4.014783], [0.000295, 5.796648, 12.044348], [0.000492, 5.796413, 20.073913], [2.898598, 2.898383, 4.014783], [2.898795, 2.898148, 12.044348], [2.898992, 2.897913, 20.073913], [2.898606, 5.796887, 2.052702], [2.898803, 5.796652, 10.082267], [2.899, 5.796417, 18.111832], [7.6e-05, 2.89837, 2.052681], [0.000273, 2.898135, 10.082246], [0.00047, 2.8979, 18.111811], [2.89859, 5.796879, 5.976863], [2.898787, 5.796644, 14.006428], [0.000121, 2.898395, 5.976884], [0.000318, 2.89816, 14.006449], [0.000515, 2.897925, 22.036014], [1.295892, 1.603854, 23.801259], [1.295892, 1.603854, 31.99504], [1.295892, 1.603854, 40.188821], [4.15035, 1.252515, 24.383767], [4.15035, 1.252515, 32.577548], [4.15035, 1.252515, 40.771329], [4.149808, 1.253161, 0.254018], [1.647734, 4.543193, 23.875731], [1.647734, 4.543193, 32.069512], [1.647734, 4.543193, 40.263293], [4.502192, 4.191854, 24.458239], [4.502192, 4.191854, 32.65202], [4.502192, 4.191854, 40.845801], [4.50165, 4.1925, 0.32849], [0.391246, 0.071666, 26.178194], [0.391246, 0.071666, 34.371975], [0.391246, 0.071666, 42.565756], [2.515266, 2.938717, 26.178194], [2.515266, 2.938717, 34.371975], [2.515266, 2.938717, 42.565756], [1.295892, 1.603854, 28.55513], [1.295892, 1.603854, 36.748911], [1.295892, 1.603854, 44.942692], [4.15035, 1.252515, 27.972621], [4.15035, 1.252515, 36.166402], [4.15035, 1.252515, 44.360183], [1.647734, 4.543193, 28.480658], [1.647734, 4.543193, 36.674439], [1.647734, 4.543193, 44.86822], [4.502192, 4.191854, 27.898149], [4.502192, 4.191854, 36.09193], [4.502192, 4.191854, 44.285711], [5.406838, 5.724042, 22.081304], [5.406838, 5.724042, 30.275085], [5.406838, 5.724042, 38.468866], [5.406838, 5.724042, 46.662647], [3.282818, 2.856991, 30.275085], [3.282818, 2.856991, 38.468866], [3.282818, 2.856991, 46.662647], [0.000542, 5.796354, 24.129749], [0.000542, 5.796354, 32.32353], [0.000542, 5.796354, 40.517311], [2.899042, 2.897854, 24.129749], [2.899042, 2.897854, 32.32353], [2.899042, 2.897854, 40.517311], [2.8985, 2.8985, -0.0], [0.000542, 5.796354, 28.22664], [0.000542, 5.796354, 36.420421], [0.000542, 5.796354, 44.614202], [2.899042, 2.897854, 28.22664], [2.899042, 2.897854, 36.420421], [2.899042, 2.897854, 44.614202], [2.923369, 5.669862, 26.178194], [2.923369, 5.669862, 34.371975], [2.923369, 5.669862, 42.565756], [5.75017, 2.821828, 26.178194], [5.75017, 2.821828, 34.371975], [5.75017, 2.821828, 42.565756], [2.874715, 0.125846, 22.081304], [2.874715, 0.125846, 30.275085], [2.874715, 0.125846, 38.468866], [2.874715, 0.125846, 46.662647], [0.047914, 2.97388, 30.275085], [0.047914, 2.97388, 38.468866], [0.047914, 2.97388, 46.662647]]}, "structure_after_relaxing_A": {"symbols": ["O", "O", "O", "O", "O", "O", "O", "O", "O", "O", "O", "O", "O", "O", "O", "O", "O", "O", "O", "O", "O", "O", "O", "O", "O", "O", "O", "O", "O", "O", "O", "O", "O", "Zr", "Zr", "Zr", "Ti", "Ti", "Ti", "Ti", "Ti", "Ti", "Ti", "Ti", "Ba", "Ba", "Ba", "Ba", "Ba", "Ba", "Ba", "Ba", "Ba", "Ba", "Ba", "O", "O", "O", "O", "O", "O", "O", "O", "O", "O", "O", "O", "O", "O", "O", "O", "O", "O", "O", "O", "O", "O", "O", "O", "O", "O", "O", "O", "O", "O", "O", "O", "O", "O", "O", "O", "O", "O", "O", "Hf", "Hf", "Hf", "Hf", "Hf", "Hf", "Hf", "Hf", "Hf", "Hf", "Hf", "Hf", "Hf", "Sr", "Sr", "Sr", "Pb", "Pb", "Pb", "Sr", "Sr", "Sr", "Sr", "Pb", "Pb", "Pb"], "cell": [[5.797, 0.0, 0.0], [0.0, 5.797, 0.0], [0.000542, -0.000646, 48.711092]], "positions": [[1.336864, 1.58873, 48.532732], [1.495343, 1.494957, 8.029537], [1.487666, 1.488696, 16.057411], [4.301993, 1.494901, 8.029603], [4.29859, 1.498418, 16.073018], [1.640124, 4.529533, 48.533718], [1.495401, 4.301629, 8.029527], [1.486273, 4.304517, 16.053369], [4.302051, 4.301573, 8.029593], [4.297159, 4.297976, 16.070069], [0.078172, 5.760305, 2.092219], [0.000342, 5.796633, 10.114758], [-0.011797, 5.787829, 18.157872], [2.823388, 2.866696, 2.0921], [2.898745, 2.898139, 10.064301], [2.844695, 2.901191, 18.072948], [1.418745, 1.380789, 4.066805], [1.450952, 1.450288, 12.044369], [1.408825, 1.38206, 20.138412], [4.411522, 1.38661, 4.015101], [4.34667, 1.450311, 12.044326], [4.291815, 1.500143, 20.028124], [1.489086, 4.273275, 4.067739], [1.45092, 4.345984, 12.044369], [1.394099, 4.408357, 20.151632], [4.283177, 4.276763, 4.017886], [4.346639, 4.346007, 12.044326], [4.258372, 4.314937, 20.058507], [5.785541, 5.747043, 5.956665], [0.000249, 5.796663, 13.973937], [2.908668, 2.868338, 6.030781], [2.898846, 2.898156, 14.024394], [2.970947, 2.835659, 22.009286], [-0.016765, 0.03653, -0.041575], [0.000197, 5.796765, 8.029565], [0.020899, 5.797047, 16.069217], [2.898697, 2.898265, 8.029565], [2.917929, 2.899258, 16.066135], [0.017038, 5.968719, 4.020549], [0.000295, 5.796648, 12.044348], [0.169316, 5.804018, 20.11155], [2.88329, 3.061947, 4.052941], [2.898795, 2.898148, 12.044348], [3.080804, 2.896043, 20.0653], [2.902705, 5.829529, 2.090634], [2.898803, 5.796652, 10.082267], [2.93901, 5.795675, 18.09226], [0.000148, 2.936581, 2.097303], [0.000273, 2.898135, 10.082246], [0.053579, 2.900656, 18.093067], [2.904967, 5.835567, 6.016224], [2.898787, 5.796644, 14.006428], [-0.00684, 2.934121, 6.017694], [0.000318, 2.89816, 14.006449], [0.050479, 2.926369, 22.018707], [1.28709, 1.604825, 24.016329], [1.295892, 1.603854, 31.99504], [1.312686, 1.581183, 40.188984], [4.137332, 1.214749, 24.231335], [4.15035, 1.252515, 32.577548], [4.145268, 1.247574, 40.759063], [4.173923, 1.283819, 0.070964], [1.680579, 4.558816, 23.866256], [1.647734, 4.543193, 32.069512], [1.625257, 4.520138, 40.22875], [4.545706, 4.145182, 24.27736], [4.502192, 4.191854, 32.65202], [4.493942, 4.195466, 40.820805], [4.531112, 4.170332, 0.111801], [0.318013, -0.164979, 26.165947], [0.391246, 0.071666, 34.371975], [0.379998, -0.072196, 42.540699], [2.594212, 3.020512, 26.159796], [2.515266, 2.938717, 34.371975], [2.552929, 2.974442, 42.548382], [1.296513, 1.588265, 28.485022], [1.295892, 1.603854, 36.748911], [1.322357, 1.581713, 44.875697], [4.114357, 1.215521, 27.970055], [4.15035, 1.252515, 36.166402], [4.144192, 1.232461, 44.37131], [1.625026, 4.519342, 28.489893], [1.647734, 4.543193, 36.674439], [1.670833, 4.555916, 44.829963], [4.517775, 4.164257, 27.958075], [4.502192, 4.191854, 36.09193], [4.543187, 4.155335, 44.313636], [5.589847, 5.800779, 22.014873], [5.409296, 5.694642, 30.271687], [5.406838, 5.724042, 38.468866], [5.467146, 5.634157, 46.61418], [3.280466, 2.847366, 30.271438], [3.282818, 2.856991, 38.468866], [3.246124, 2.88581, 46.635237], [0.03506, 5.808012, 24.109866], [0.000542, 5.796354, 32.32353], [-0.006312, 5.817697, 40.498654], [2.892692, 2.882157, 24.103335], [2.899042, 2.897854, 32.32353], [2.893047, 2.89892, 40.503975], [2.909951, 2.927315, -0.026148], [-0.019648, 5.825313, 28.230113], [0.000542, 5.796354, 36.420421], [0.017316, 5.840502, 44.570082], [2.905182, 2.901338, 28.222524], [2.899042, 2.897854, 36.420421], [2.870037, 2.899198, 44.589062], [2.902737, 5.701794, 26.122507], [2.923369, 5.669862, 34.371975], [2.914552, 5.682655, 42.557544], [5.804518, 3.048432, 26.158231], [5.75017, 2.821828, 34.371975], [5.732198, 2.988442, 42.553225], [2.985737, 0.031696, 21.971013], [2.865688, 0.130631, 30.266359], [2.874715, 0.125846, 38.468866], [2.881516, 0.128663, 46.643554], [0.036999, 3.035741, 30.257717], [0.047914, 2.97388, 38.468866], [-0.087525, 3.123098, 46.655697]]}}, "run_times": ["r²SCAN relaxation of a strained layer in the DFT code, 4 runs (20 atoms): 41 to 101 s each on 16 vCPUs (AMD EPYC, Intel Xeon).", "r²SCAN bands and permittivity of a strained layer in the DFT code, 2 runs (20 atoms): 72 to 179 s each on 16 vCPUs (AMD EPYC, Intel Xeon).", "r²SCAN, HSE06, dielectric-dependent hybrid and spin–orbit levels of a strained layer in the DFT code, 2 runs (20 atoms): 110 to 188 s each on 16 vCPUs (AMD EPYC).", "r²SCAN relaxation of the superlattice (120 atoms): 908 s on 16 vCPUs (Intel Xeon)."]}